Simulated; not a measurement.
{"property": "migration barrier, by several methods", "host": "HfSiO4", "host_structure": "zircon-type", "defect": "interstitial Mg", "charge": 2, "unpaired_electrons": 0, "definition": "The highest point of the lowest path that was found on which the guest can travel without end in at least one direction, counted from the defect's lowest form (a form is a relaxed local minimum), at a fixed charge and spin. As for diffusion in equilibrium, the path needn't pass through that form, though a guest that starts there has to get out of it first. The guest may take a host atom's site while that atom stays beside it (within 3.3 Å for the lowest form, unless the path has a lower one, and about 4.7 Å on the way, or 0.3 Å more in the larger cell). It leaves out the energy to form the defect, and any trapping at others. That path is r²SCAN's, for travel along [0 0 1]. Only this charge was tried. It needn't be the stable one at a given Fermi level.", "in_every_method": "The structures are r²SCAN's, in fixed supercells on the host's r²SCAN lattice, and the other methods' values are at those. A method shares the doubts of those that it builds on. There is no zero-point, thermal or spin–orbit term, and the two functionals have no added dispersion term. The values are for supercells with no spin polarisation, and a state with opposite moments on two parts of the defect can be lower. A charged cell has a uniform background, and no correction, which would nearly cancel in a barrier.", "check_against_measurements": "The only measured barriers of interstitials in oxides were of H, Li and He in TiO₂, SnO₂ and In₂O₃. The methods agreed far better with each other than with those. The search can miss a lower form or path, which no later method would mend, and a measured barrier can include trapping or be along a harder direction.", "methods": [{"method": "r²SCAN", "program": "dft", "how": "Plane-wave PAW DFT, on the host's r²SCAN lattice, with the supercell fixed and all atoms free. Forms were relaxed from many starts and joined by climbing-image elastic bands, in r²SCAN at 420 eV, in 96 sites with one mean-value k-point. The search then went on from its low forms and hops in 324 sites with the Γ point. In all it took 65 relaxations and 28 bands in r²SCAN. r²SCAN's barrier is from single points on the deciding structures, at 520 eV with one mean-value k-point. Those runs were made earlier, and aren't among the times below.", "known_error": "It missed 5 measured barriers in oxides by 0.42 eV on average (at worst 1.16 too low).", "barrier_eV": 0.35}, {"method": "HSE06", "program": "dft", "how": "r²SCAN's value, plus the change from r²SCAN to HSE06 in self-consistent single points, in 96 sites at 520 eV with one mean-value k-point.", "known_error": "It missed 5 measured barriers in oxides by 0.44 eV on average (at worst 1.17 too low).", "barrier_eV": 0.33}, {"method": "RPA+ on r²SCAN's orbitals", "program": "dft", "how": "r²SCAN's value, plus the change from r²SCAN to exact exchange with random-phase correlation and a local short-range correction, evaluated once on r²SCAN's orbitals. That is for the whole cell of 96 sites at 500 eV, without the cores' correlation, at the one k-point (½, ½, 0).", "known_error": "It missed 5 measured barriers in oxides by 0.47 eV on average (at worst 1.16 too low). Another k-point moved its change by up to 0.24 eV in a test with a small gap, and by 0.03 or less in four others.", "barrier_eV": 0.34, "each_run_with_its_scf": ["34.7 minutes on 32 vCPUs, with 26 GiB", "32.1 minutes on 32 vCPUs, with 26 GiB"]}, {"method": "RPA+ on HSE06's orbitals", "program": "dft", "how": "HSE06's value, plus the change from HSE06 to exact exchange with random-phase correlation and a local short-range correction, evaluated once on HSE06's orbitals. That is for the whole cell of 96 sites at 500 eV, without the cores' correlation, at the one k-point (½, ½, 0).", "known_error": "It missed 5 measured barriers in oxides by 0.47 eV on average (at worst 1.16 too low). Other k-points moved its change by up to 0.05 eV in five hops in Si and Ge.", "barrier_eV": 0.34, "each_run_with_its_scf": ["39.8 minutes on 32 vCPUs, with 40 GiB", "38.0 minutes on 32 vCPUs, with 40 GiB"]}, {"method": "CCSD(T) embedded in RPA+", "program": "dft", "how": "The value in RPA+ on HSE06's orbitals, plus the change when coupled cluster with singles, doubles and perturbative triples replaces it for 56 electrons on and around 1 Mg and 6 O, in the same cell and at the same k-point. It keeps about 8 to 11 virtual natural orbitals for each occupied one, with an MP2 correction for more. The rest of the crystal stays in RPA+.", "known_error": "It missed 5 measured barriers in oxides by 0.46 eV on average (at worst 1.13 too low). A larger region or more virtual orbitals moved it by up to 0.03 eV in five simple closed-shell hops.", "barrier_eV": 0.34, "each_run_with_its_scf_and_rpa": ["77.2 minutes on 32 vCPUs, with 40 GiB", "79.8 minutes on 32 vCPUs, with 40 GiB"]}], "warnings_in_those_runs": {"correlation_precision": "With these settings, the correlated method runs partly below double precision."}, "structures": {"about": "r²SCAN's places in the smaller cell, in Å, of the atoms near the change, at the minimum and then at the saddle, where like atoms are paired by nearness. The saddle needn't lie beside the minimum, so the arrows needn't show a single hop, and an atom's periodic image may be nearer to the guest than the place that is shown. A star marks CCSD(T)'s region.", "unit_cell_ang": [[6.582, 0.0, 0.0], [0.0, 6.582, 0.0], [0.0, 0.0, 5.971]], "supercell_ang": [[-6.582, 6.582, 5.971], [6.582, -6.582, 5.971], [6.582, 6.582, -5.971]], "atoms": ["Mg* 0.00 0.00 0.00 → -0.06 0.10 -0.75", "O* -0.41 1.65 -1.13 → -0.43 1.89 -1.19", "O* 1.85 -0.28 -0.31 → 1.73 -0.27 -0.30", "O* -1.85 -0.28 0.31 → -1.68 -0.29 0.23", "O* -0.39 -1.36 -1.57 → -0.45 -1.51 -1.72", "O* 0.41 1.65 1.13 → 0.43 1.71 1.08", "O* 0.39 -1.35 1.57 → 0.42 -1.48 1.75", "Si -1.80 -1.57 -0.75 → -1.80 -1.63 -0.75", "O 1.68 0.60 -2.63 → 1.54 0.59 -2.58", "Si 1.80 -1.56 0.75 → 1.71 -1.53 0.77", "Hf 1.80 1.94 -0.81 → 1.84 2.00 -0.75", "Hf -1.80 1.94 0.81 → -1.73 1.91 0.80", "Si -1.63 1.78 -2.23 → -1.69 1.87 -2.26", "Hf 1.70 -1.50 -2.26 → 1.75 -1.57 -2.29", "O -1.67 0.57 -3.30 → -1.64 0.58 -3.24", "O -1.68 0.60 2.63 → -1.65 0.60 2.62", "Hf -1.70 -1.50 2.26 → -1.65 -1.50 2.27", "O 1.76 -2.72 -0.35 → 1.71 -2.70 -0.35", "O -1.76 -2.72 0.35 → -1.75 -2.75 0.38", "Si 1.63 1.78 2.23 → 1.62 1.79 2.22"]}, "run_times": ["r²SCAN single point, in the DFT code, 2 runs (97 atoms): 12 to 17 s each on 16 vCPUs (AMD EPYC).", "HSE06 single point, in the DFT code, 2 runs (97 atoms): 52 to 57 s each on 16 vCPUs (AMD EPYC).", "RPA+ single point on r²SCAN's orbitals, in the DFT code, 2 runs (97 atoms): 1,929 to 2,085 s each on 32 vCPUs (AMD EPYC).", "RPA+ single point on HSE06's orbitals, in the DFT code, 2 runs (97 atoms): 2,281 to 2,387 s each on 32 vCPUs (AMD EPYC).", "CCSD(T) within RPA+ single point on HSE06's orbitals, in the DFT code, 2 runs (97 atoms): 4,633 to 4,792 s each on 32 vCPUs (AMD EPYC)."]}